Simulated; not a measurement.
{"formula": "Zr5Pd", "space_group": "Cmmm", "property": "relaxed structure and formation energy", "method": {"name": "r²SCAN", "program": "dft", "known_error": "On alloys and other crystals with few anions or none in our tests, it missed measured formation enthalpies by 0.05 eV per atom and volumes by 1.5% on average. Its competing phases and elements may have used any of our builds. Put on one zero, their energies agreed within 0.13 meV per atom in nine of ten, but about one magnetic run in fifty ended in another state."}, "notes": ["A learned potential took the relaxation's first steps, and DFT finished it. No distortion of lower symmetry was looked for, except any that an order of spins or orbitals brings, so the crystal may be unstable against one.", "The hull is built from a list of measured and predicted phases of these elements, in the same method. Most of those were relaxed by a learned potential and then loosely by DFT, which in a few left the potential's cell as it was.", "In our tests the cohesive energies of 22 transition metals missed by 0.4 eV per atom on average, and a compound carries its elements' errors in proportion.", "The states at the Fermi level are averaged over about 0.1 eV.", "A label such as Zr1 counts that element's sites, in the structure's order.", "The formation energy is relative to ω-Zr (lower in r²SCAN than its usual form) and fcc Pd (ferromagnetic in r²SCAN, unlike the real metal; the moments lower that metal by about 10 meV per Pd atom)."], "structure": {"cell": {"a": 4.906, "b": 15.094, "c": 3.469}, "sites": [["Zr", "2a", 0, 0, 0], ["Zr", "4i", 0, 0.3501, 0], ["Zr", "4j", 0, 0.177, 0.5], ["Pd", "2c", 0.5, 0, 0.5]], "relaxed_in": "r²SCAN", "before_relaxation": {"source": "a calculated one from the Alexandria database", "space_group": "Cmmm", "cell": {"a": 4.925, "b": 15.095, "c": 3.471}, "sites": [["Zr", "2a", 0, 0, 0], ["Zr", "4i", 0, 0.3482, 0], ["Zr", "4j", 0, 0.1758, 0.5], ["Pd", "2c", 0.5, 0, 0.5]]}}, "values": {"formation_energy_eV_per_atom": -0.162, "energy_above_hull_meV_per_atom": 84, "cohesive_energy_eV_per_atom": 5.59, "band_gap_eV": 0.0, "states_at_fermi_level_per_eV_per_atom": 1.09, "unenhanced_sommerfeld_coefficient_mJ_per_K2_per_mol_of_atoms": 2.56, "density_g_per_cm3": 7.27, "volume_Å3_per_atom": 21.41, "magnetic_order": "none", "dimensions_of_bonding": 3, "is_polar": false, "nearest_neighbours_Å": {"Zr–Pd": 2.85, "Zr–Zr": 3.03}, "neighbours": {"Zr1": "4 Pd at 3.00 Å and 10 Zr (4 at 3.19, 4 at 3.34 and 2 at 3.47 Å)", "Zr2": "2 Pd at 2.85 Å and 10 Zr at 3.03 to 3.47 Å", "Zr3": "12 Zr at 3.03 to 3.47 Å", "Pd": "8 Zr (4 at 2.85 and 4 at 3.00 Å) [cube]"}, "shortest_distances_of_other_pairs_Å": {"Pd–Pd": 3.47}, "lowest_mixture_of_other_formulas": [{"formula": "Zr2Pd", "space_group": "I4/mmm", "share_of_atoms": 0.5, "formation_energy_eV_per_atom": -0.49, "structure_is_from": "the Materials Project"}, {"formula": "Zr", "share_of_atoms": 0.5}], "energy_above_that_mixture_meV_per_atom": 84}, "notes_on_the_results": {"notes": ["Another structure of this formula, one from Alexandria in space group P4/mmm, lies 45 meV per atom below the crystal. That structure has a formation energy of −0.207 eV per atom and 21.7 Å³ per atom, and is listed with 6 atoms in its primitive cell. On its own mesh of k-points, that structure's gap is zero in r²SCAN.", "No lower state came from starting with parallel or opposed spins."]}, "run_times": {"relaxation_and_ground_state": ["The learned potential PET-MAD, first guess at the structure, which DFT may not use (6 atoms): 10 s on 4 vCPUs (Intel Xeon).", "r²SCAN single point, 17 runs: from 12 s (6 atoms, 240 k-points, light settings) to 49 s (6 atoms, 240 k-points, spin-polarised, light settings) on 4 vCPUs (Intel Xeon), summing to 8.2 min.", "r²SCAN single point, 2 runs (12 atoms, spin-polarised, light settings): 6 s (120 k-points) and 18 s (144 k-points) on 16 vCPUs.", "r²SCAN relaxation (6 atoms, 288 k-points, 11 steps): 56 s on 4 vCPUs (Intel Xeon).", "r²SCAN single point with band energies (6 atoms, 336 k-points, bands at 310 k-points): 4 s on 16 vCPUs (AMD EPYC).", "Together these used 45 vCPU-minutes."]}}